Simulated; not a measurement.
{"formula": "Cs2Hg6S7", "space_group": "P4_2nm", "property": "relaxed structure and ground state", "method": {"name": "r²SCAN+rVV10", "program": "dft", "spin_orbit_shift_from": {"band gap": "r²SCAN+rVV10+SOC", "formation energy": "r²SCAN+rVV10+SOC"}, "in_general": "The crystal is relaxed with density functional theory in a plane-wave PAW code, using r²SCAN+rVV10, with spin. That is r²SCAN, a meta-GGA functional, with the nonlocal rVV10 term for dispersion forces. DFT starts from a learned potential's guess (PET-MAD or PET-OMat) where that lies near the starting structure, and from the starting structure too where the guess goes far. A few collinear magnetic orders are tried wherever a moment survives, and the relaxation keeps the starting symmetry unless such an order lowers it. All this is at 0 K, for perfectly ordered crystals, without zero-point energy, spin–orbit coupling or a Hubbard U."}, "structure": {"cell": {"a": 14.006, "c": 4.173}, "sites": [["Cs", "4c", 0.1694, 0.1694, 0], ["Hg", "4c", 0.4014, 0.4014, 0.1083], ["Hg", "8d", 0.0749, 0.652, 0.0085], ["S", "2a", 0, 0, 0.284], ["S", "4c", 0.3163, 0.3163, 0.5061], ["S", "8d", 0.0205, 0.3062, 0.5077]], "relaxed_in": "r²SCAN+rVV10", "starting_structure": "a measured one from the Crystallography Open Database", "before_relaxation": {"space_group": "P4_2nm", "cell": {"a": 14.063, "c": 4.189}, "sites": [["Cs", "4c", 0.1689, 0.1689, 0], ["Hg", "4c", 0.4008, 0.4008, 0.1013], ["Hg", "8d", 0.0741, 0.6525, 0.0085], ["S", "2a", 0, 0, 0.2851], ["S", "4c", 0.3172, 0.3172, 0.5038], ["S", "8d", 0.0207, 0.308, 0.5071]]}}, "values": {"volume_Å3_per_atom": 27.29, "density_g_per_cm3": 6.87, "formation_energy_eV_per_atom": -0.542, "cohesive_energy_eV_per_atom": 2.38, "band_gap_eV": 0.97, "least_direct_gap_eV": 0.97, "formation_energy_with_spin_orbit_eV_per_atom": -0.552, "band_gap_with_spin_orbit_eV": 0.96, "magnetic_order": "none"}, "measured": ["Measured at 215 K: a = 14.063 Å and c = 4.189 Å (Bugaris and Ibers, Acta Crystallographica E, 2008; COD 2219453). The relaxed volume is 1.2% smaller. In the measured cell, the relaxed fractional coordinates put every atom within 0.03 Å of its measured place."], "notes_on_the_results": {"notes": ["Relaxed Cs₂Hg₆S₇: space group P4_2nm, 30 atoms in the primitive cell, 27.29 Å³ per atom, 6.87 g/cm³", "Neighbours: Cs has 7 S at 3.50 to 3.60 Å. Hg1 has 3 S (1 at 2.37, 1 at 2.38 and 1 at 3.03 Å, the nearest two 170° apart) [HgS₃, flat, with angles of 89, 101 and 170°; 3 more S at 3.38 to 3.43 Å]. Hg2 has 4 S at 2.48 to 2.76 Å [HgS₄, with angles of 95 to 122°]. S1 has 2 Hg at 2.38 Å (111° apart) and 2 Cs at 3.56 Å. S2 has 4 Hg (1 at 2.37, 2 at 2.76 and 1 at 3.03 Å) and 2 Cs at 3.57 and 3.60 Å. S3 has 3 Hg (1 at 2.48, 1 at 2.54 and 1 at 2.55 Å) and 2 Cs at 3.50 and 3.54 Å. The shortest Hg–Hg distance is 3.89 Å.", "Formation energy: −0.542 eV per atom, from bcc Cs (space group Im-3m), solid Hg (space group R-3m) and orthorhombic S₈ (space group Fddd).", "Magnetism: no moments survive from a start with parallel spins.", "Band gap (r²SCAN+rVV10): 0.97 eV, direct, at Γ.", "Band gap in r²SCAN+rVV10, with spin–orbit coupling: 0.96 eV, against 0.97 eV without it. With it the gap is direct, or nearly so.", "In r²SCAN+rVV10 the coupling lowers the formation energy by 0.010 eV per atom, to −0.552."]}, "run_times": {"this_calculation": ["r²SCAN+rVV10 single point, 3 runs (30 atoms): from 29 s (81 k-points) to 71 s (12 k-points, spin-polarised) on 16 vCPUs (Intel Xeon), summing to 2.5 min.", "r²SCAN+rVV10 single point (30 atoms, 16 k-points): 23 s on 4 vCPUs (AMD EPYC).", "r²SCAN+rVV10 relaxation (30 atoms, 20 k-points, 7 steps): 2.0 min on 16 vCPUs (Intel Xeon).", "r²SCAN+rVV10 single point with band energies, 2 runs (30 atoms, 32 k-points): 21 s (bands at 3 k-points) and 55 s (bands at 45 k-points) on 16 vCPUs.", "r²SCAN+rVV10+SOC single point with band energies (30 atoms, 16 k-points, bands at 12 k-points): 95 s on 16 vCPUs (AMD EPYC).", "Together these used 2.0 vCPU-hours."]}}